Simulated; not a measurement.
{"formula": "Ba3Co2RuO9", "space_group": "Cm", "property": "lattice thermal conductivity", "of": {"temperature_K": 600}, "method": {"name": "the phonons' Boltzmann equation with three-phonon, four-phonon and isotope scattering but none by spins, and wave-like tunnelling between branches, on forces from r²SCAN+U", "program": "The DFT code, phono3py 4.13 and FourPhonon 1.3, with our own scripts for the force constants", "known_error": "In our test of r²SCAN near 300 K on 7 crystals with such strongly damped phonons, it was typically a factor of 1.4 from the measured value, and mostly too low. None of those was a metal or a magnet, or held hydrogen."}, "notes": ["The crystal is taken as perfectly ordered, and any mixing of its elements on one kind of site, as in a solid solution, would usually lower the conductivity, and greatly if their masses differ widely.", "The conductivity is a mean over directions, for the perfect lattice as it is at 0 K, whether or not that survives to this temperature.", "The force constants were fitted to the forces in 68 randomly displaced supercells, with Born charges found by perturbation theory with PBEsol+U, on the crystal as relaxed in that, with a U of 3.32 eV on Co and 3.5 eV on Ru.", "The strongest bonds set the cubic forces' share, which says little of a loosely held atom.", "The carriers' medians are weighted by the heat that each mode carries, and that of the free path needn't be the product of the other two. These medians follow whichever modes still carry the heat, so more scattering can raise them.", "Branches are counted from the lowest at each wavevector.", "The phonons' mesh has 450 wavevectors, and a listed mode's share of the heat is that of all its equivalent wavevectors together. The modes nearest Γ also stand for the longer waves that the mesh misses, so their shares, and those of the lowest frequencies, depend on the mesh.", "Tunnelling between branches is in the conductivity, and is left out of the shares of the heat and of the medians.", "An element's sites are numbered in the order in which the structure lists them.", "The heat capacity and the diffusivity too are the vibrations' alone.", "Wavevectors q are in the reciprocal axes of the conventional cell.", "The remaining notes are on the crystal's structure and ground state.", "r²SCAN+U can choose the wrong magnetic order, or give one to a crystal that really has none.", "With a U, an order of the d orbitals can distort a crystal far more than it really does."], "caution": "Some of these results are doubtful; see the notes after them.", "structure": {"cell": {"a": 9.864, "b": 5.681, "c": 7.787, "beta": 114.71}, "sites": [["Ba", "2a", 0, 0, 0], ["Ba", "2a", 0.2104, 0, 0.6295], ["Ba", "2a", 0.4349, 0, 0.2996], ["Co", "2a", 0.7212, 0, 0.1603], ["Co", "2a", 0.8366, 0, 0.5038], ["Ru", "2a", 0.5985, 0, 0.7969], ["O", "2a", 0.5134, 0, 0.9864], ["O", "2a", 0.7202, 0, 0.6573], ["O", "2a", 0.9253, 0, 0.3304], ["O", "4b", 0.2055, 0.2819, 0.3276], ["O", "4b", 0.2375, 0.279, 0.9891], ["O", "4b", 0.4702, 0.2518, 0.6581]], "relaxed_in": "r²SCAN+U (U = 2.3 eV on Co)", "starting_structure": "a guess, made by putting other elements into another crystal's structure, and relaxing or resizing it with learned potentials"}, "values": {"conductivity_W_per_m_K": 2.3, "conductivity_by_axis_W_per_m_K": {"a": 2.2, "b": 2.2, "c": 2.4}, "principal_conductivities_W_per_m_K": [2.2, 2.2, 2.5], "isotopically_pure_conductivity_W_per_m_K": 2.3, "conductivity_in_100_nm_grains_W_per_m_K": 2.0, "conductivity_by_axis_within_one_100_nm_grain_W_per_m_K": {"a": 1.9, "b": 1.9, "c": 2.1}, "frequency_below_which_heat_is_carried_in_100_nm_grains_cm-1": {"50%": 65, "90%": 265}, "percent_of_heat_by_the_lowest_three_branches_in_100_nm_grains": 58, "lattice_thermal_diffusivity_mm2_per_s": 0.78, "isochoric_heat_capacity_MJ_per_m3_K": 2.94, "heat_carriers": {"median_free_path_nm": 11, "median_speed_km_per_s": 2.7, "median_lifetime_ps": 4.6, "percent_of_heat_capacity_that_carries_half_the_heat": 0.77}, "frequency_below_which_heat_is_carried_cm-1": {"50%": 57, "90%": 246}, "percent_of_heat_by_frequency_cm-1": {"0 to 50": 40, "50 to 100": 29, "100 to 150": 10, "150 to 200": 7, "200 to 250": 4, "250 to 300": 4, "300 to 350": 1, "over 350": 4}, "percent_of_heat_by_branch": {"1": 20, "2": 24, "3": 21, "4": 1, "5": 2, "6": 2, "7 to 45": 30}, "modes_that_carry_the_most_heat": [{"branch": 3, "at": "q = (1/5, 0, 0)", "equivalent_wavevectors": 2, "frequency_cm-1": 39, "speed_km_per_s": 5.2, "lifetime_ps": 13, "percent_of_heat": 3.1}, {"branch": 3, "at": "q = (0, 1/9, 0)", "equivalent_wavevectors": 2, "frequency_cm-1": 36, "speed_km_per_s": 5.3, "lifetime_ps": 13, "percent_of_heat": 3.0}, {"branch": 3, "at": "q = (1/5, 1/9, 0)", "equivalent_wavevectors": 4, "frequency_cm-1": 53, "speed_km_per_s": 5.1, "lifetime_ps": 7.4, "percent_of_heat": 3.0}, {"branch": 2, "at": "q = (1/5, 0, 0)", "equivalent_wavevectors": 2, "frequency_cm-1": 24, "speed_km_per_s": 3.7, "lifetime_ps": 19, "percent_of_heat": 2.4}, {"branch": 3, "at": "q = (1/5, 1/9, −1/5)", "equivalent_wavevectors": 4, "frequency_cm-1": 57, "speed_km_per_s": 4.6, "lifetime_ps": 6.3, "percent_of_heat": 2.3}, {"branch": 3, "at": "q = (0, 0, 1/5)", "equivalent_wavevectors": 2, "frequency_cm-1": 54, "speed_km_per_s": 4.5, "lifetime_ps": 10, "percent_of_heat": 2.2}, {"branch": 2, "at": "q = (0, 1/9, 0)", "equivalent_wavevectors": 2, "frequency_cm-1": 20, "speed_km_per_s": 3.1, "lifetime_ps": 28, "percent_of_heat": 2.1}, {"branch": 2, "at": "q = (1/5, 0, −1/5)", "equivalent_wavevectors": 2, "frequency_cm-1": 32, "speed_km_per_s": 3.3, "lifetime_ps": 16, "percent_of_heat": 2.0}], "heat_capacity_weighted_anharmonic_linewidth_percent_of_frequency": 4.4, "cubic_forces_at_classical_thermal_displacements_percent_of_harmonic": 23, "four_phonon_percent_of_heat_carrying_phonons_scattering": 11, "tunnelling_percent_of_conductivity": 23}, "ground_state": {"method": "r²SCAN+U", "program": "dft", "energy_above_hull_meV_per_atom": 10, "magnetic_order": "antiferromagnetic"}, "notes_on_the_results": {"notes": ["Those differ slightly, which adds to the error of any difference between the runs, and can by itself fail a check.", "The direction of the lowest principal value lies 10° from a.", "The forces are those of the antiferromagnetic state that was calculated, at 0 K. Its spins or orbitals then have less symmetry than the crystal, so the fit averages the force constants over their domains, and misses the harmonic forces by 2.1%. Heat that the spins carry is left out, and so is their scattering of phonons. That scattering would lower the lattice's part, above all where the spins are disordered. In our test at 300 K, MnF₂, MnO and MnTe, and NiO and Fe₂O₃ with a U, came out at 0.7 to 1.4 times their measured conductivities, but Cr₂O₃ at 3.4 times.", "The conductivity would be 11% higher without four-phonon scattering, and unchanged in the relaxation-time approximation.", "Our own correction for the longest sound waves, which phono3py's mesh samples poorly, gives 11% of the conductivity.", "The grains' walls are taken to scatter every phonon. The conductivity in grains includes 0.53 W/(m K) of tunnelling, which was calculated again with the walls' scattering added to the modes' widths. The values by axis within one grain include tunnelling.", "Tunnelling isn't calculated again for the mean values without four-phonon scattering and with one isotope of each element, but is held at 0.52 W/(m K).", "By the fitted force constants, the lowest optical mode at Γ is 80 cm⁻¹, moving the atoms mostly along c, with 74% of its kinetic energy on Ba (63% on Ba2); and the lowest mode of the waves that double the cell, at q = (0, 0, 1/2), is 37 cm⁻¹, moving the atoms mostly along b, with 41% of its kinetic energy on Ba (31% on Ba2), 31% on O (16% on O6) and 19% on Ru. Under 40 cm⁻¹ the fit can be off by tens of cm⁻¹, and can hide a weak instability. A mode can be low because its atoms are heavy, so these shares needn't show which atom is held most loosely.", "At 600 K its phonons are strongly damped. Heat then also shifts their frequencies, which is left out, and can change the value by a third or more.", "A separate calculation of its harmonic spectrum, by frozen waves, found no imaginary mode at its own wavevectors.", "The remaining notes are on the crystal's structure and ground state.", "The crystal's structure is within 0.1 Å of space group R3m.", "The crystal's relaxation began in space group R3m with 15 atoms in the primitive cell, and didn't keep that symmetry.", "Against the structure on which the magnetic orders were first compared, the lowest one's relaxation shifts atoms by up to 0.06 Å.", "The crystal has moments on Ru, which has no U, and in our tests on such compounds the gap in r²SCAN+U was typically a third of HSE06's.", "The ground state leaves out spin–orbit coupling, which is strong on Ru, and can change or remove the moments, and with them the order and any gap."]}, "run_times": {"this_property": ["Drawing of randomly displaced supercells: 4 s on 4 vCPUs (Intel Xeon).", "r²SCAN+U single point, 72 runs (spin-polarised): from 95 s (120 atoms, 3 k-points) to 21 min (150 atoms, 2×2×2 k-mesh) on 16 vCPUs (AMD EPYC), summing to 8.0 h.", "r²SCAN+U single point, with its SCF unconverged (90 atoms, 2×2×2 k-mesh, spin-polarised): 17 min on 16 vCPUs (AMD EPYC).", "r²SCAN+U single point, with its SCF unconverged, 2 runs (150 atoms, 2×2×2 k-mesh, spin-polarised): 23 to 68 min each on 32 vCPUs (AMD EPYC).", "r²SCAN+U single point (90 atoms, 2×2×2 k-mesh, spin-polarised): 36 min on 32 vCPUs (Intel Xeon).", "r²SCAN+U single point, out of memory (150 atoms, 2×2×2 k-mesh, spin-polarised): 13 s on 32 vCPUs (AMD EPYC).", "PBEsol+U single point, 3 runs (30 atoms, spin-polarised): from 18 s (24 k-points) to 69 s (128 k-points) on 16 vCPUs (AMD EPYC), summing to 1.8 min.", "PBEsol+U search for the lowest filling of the orbitals (30 atoms, 8 k-points, spin-polarised, light settings): 10 min on 4 vCPUs (AMD EPYC).", "PBEsol+U relaxation, 2 runs (30 atoms, spin-polarised): 80 s (120 k-points, 2 steps) and 2.0 min (60 k-points, 11 steps) on 16 vCPUs (AMD EPYC).", "PBEsol+U single point with band energies, 2 runs (30 atoms, 120 k-points, spin-polarised): 76 s (bands at 52 k-points) and 3.0 min (bands at 219 k-points) on 16 vCPUs (AMD EPYC).", "PBEsol+U DFPT permittivity and Born charges with their ground state (30 atoms, 120 k-points, 288-point k-mesh for the field's response in a reduced basis, spin-polarised): 18 min on 32 vCPUs (Intel Xeon).", "phono3py and FourPhonon, phonon Boltzmann transport with three-phonon scattering and randomly sampled four-phonon processes, after a fit of force constants to given forces (15 atoms, 450 three-phonon q-points): 10 min on 16 vCPUs (AMD EPYC).", "Together these used 217 vCPU-hours."]}}